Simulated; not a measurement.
{"material": "amorphous Ge₅₅Si₄₅ oxide", "nominal_atomic_percent": {"Ge": 18.33, "O": 66.67, "Si": 15.0}, "how_its_cells_were_made": "The learned potential PET-MAD-S 1.6 cooled 6 melts of about 100 atoms (starting temperature 3900 to 4400 K) at 86 to 97 K/ps, with its pressure corrected to DFT's, to 45% of their starting temperature, and then to 300 K in a few ps. VASP, in r²SCAN+rVV10 without spin, then relaxed each glass's atoms and volume at 0 K. Springs kept the hot anions from pairing. So fast a quench leaves more disorder than a real glass has, and the composition may really crystallise or unmix.", "cell": "Number 2 of 6. One cell's values scatter about the glass's.", "atoms_in_the_cell": {"Ge": 18, "O": 66, "Si": 15}, "structure": {"method": "A learned potential's quench, last relaxed in r²SCAN+rVV10 by our DFT code.", "cubic_cell_side_angstrom": 11.598, "positions_angstrom": {"Ge": [[11.5, 9.59, 0.5], [8.81, 5.75, 0.44], [9.7, 2.67, 8.46], [0.2, 6.52, 0.5], [7.69, 8.07, 10.08], [8.45, 10.17, 0.53], [6.82, 9.63, 7.82], [1.08, 9.32, 4.21], [9.17, 1.65, 0.37], [4.06, 9.74, 9.72], [1.26, 5.53, 5.82], [5.03, 2.66, 8.57], [7.41, 1.01, 7.3], [1.73, 2.98, 1.78], [0.28, 8.21, 6.95], [1.49, 8.24, 9.84], [7.07, 1.73, 4.21], [4.13, 11.14, 0.85]], "O": [[8.88, 7.24, 11.08], [6.6, 6.97, 9.16], [0.55, 3.97, 5.57], [5.34, 5.82, 6.97], [4.47, 4.36, 4.71], [3.58, 2.21, 9.39], [7.63, 4.92, 11.1], [11.03, 0.99, 2.98], [8.24, 9.09, 8.74], [0.39, 6.46, 7.0], [1.24, 3.08, 0.08], [11.16, 8.01, 1.16], [6.0, 3.65, 9.62], [3.18, 11.15, 9.17], [10.3, 8.74, 6.46], [8.48, 3.92, 8.68], [1.44, 6.08, 1.63], [6.14, 8.32, 6.9], [1.26, 1.15, 9.89], [9.45, 2.7, 1.73], [8.59, 9.76, 4.79], [0.45, 8.78, 8.56], [0.96, 6.71, 10.52], [10.01, 10.04, 11.34], [1.07, 6.31, 4.27], [4.22, 9.71, 11.47], [3.49, 6.25, 3.19], [6.28, 10.25, 3.56], [5.68, 0.2, 1.43], [8.54, 9.76, 2.22], [4.51, 3.38, 7.09], [9.71, 5.0, 5.83], [10.98, 2.99, 9.61], [8.25, 2.45, 10.73], [5.65, 9.93, 9.08], [0.28, 3.5, 2.61], [5.43, 1.1, 3.98], [3.19, 3.76, 2.33], [8.16, 0.28, 0.57], [1.94, 1.31, 2.27], [3.79, 10.83, 2.59], [7.27, 3.12, 3.2], [7.88, 6.39, 6.89], [7.36, 5.34, 4.52], [1.31, 11.04, 4.08], [7.2, 9.25, 11.32], [8.82, 1.14, 8.33], [10.82, 1.25, 11.52], [8.2, 5.5, 2.06], [5.62, 4.96, 2.47], [1.97, 8.4, 3.02], [7.41, 2.07, 5.9], [3.28, 0.76, 11.55], [1.5, 8.85, 5.85], [8.14, 0.48, 3.61], [5.96, 1.24, 8.24], [10.98, 8.99, 3.92], [9.98, 2.96, 4.31], [10.41, 2.67, 6.89], [3.17, 8.28, 9.32], [1.27, 9.5, 11.01], [9.14, 7.22, 4.64], [0.58, 10.68, 1.64], [2.85, 5.41, 6.46], [7.22, 10.95, 6.79], [10.51, 5.33, 0.47]], "Si": [[4.32, 4.76, 6.28], [7.13, 4.73, 3.03], [7.89, 10.47, 3.53], [10.56, 3.66, 5.64], [0.29, 2.16, 10.69], [7.56, 3.73, 10.03], [2.84, 0.9, 9.99], [10.59, 2.54, 2.88], [8.51, 5.98, 5.46], [0.84, 0.22, 2.74], [5.28, 11.4, 2.99], [1.98, 6.78, 3.01], [6.46, 6.84, 7.51], [4.17, 4.79, 3.16], [9.76, 8.67, 4.93]]}}, "density": {"method": "The volume that VASP's r²SCAN+rVV10 gave after the learned potential's quench.", "known_error": "It was 4% from the measured density (root mean square) in 45 oxide glasses and dense films.", "g_per_cm3": 2.96}, "thermal_conductivity": {"method": "Calculated by the harmonic theory of Allen and Feldman, in r²SCAN+rVV10 without spin, by our plane-wave PAW DFT code. That relaxed the cell's atoms again at its volume, to 0.003 eV/Å, and found its force constants by perturbation theory, at 500 eV and Γ. They were interpolated to 4×4×4 wavevectors, with the long-ranged forces of the Born charges. A mode's diffusivity sums its couplings to the others by the heat flux, and we gave that sum's delta function a Gaussian's standard deviation of 1.4 meV, which is four spacings of the lower half of the modes. The modes have Bose–Einstein statistics, and the structure is frozen at every temperature. Anharmonicity, the long free paths of sound waves, any electrons' heat and a film's interfaces are left out.", "known_error": "It usually reads low, and it failed its check on films. For about 55 bulk oxide glasses at room temperature, it gave a median 0.8 of the measured value, and 0.65 to 1.1 for eight in ten. About a quarter of those were measured as diffusivities, which we multiplied by our own heat capacities. For 19 oxide and nitride films the median was 0.8 too, but that range was 0.5 to 1.6, and it predicted the changes between one laboratory's films no better than assuming none. In–Zn and In–Ga–Zn oxides read 0.45 to 0.75, and no oxide of Hf or Zr could be checked. Other temperatures are nearly unchecked, and the cold values can be much lower still, as Si₃N₄'s was at 100 K.", "cautions": ["Some of these results are doubtful; see the notes after them."], "at_300_k_w_per_m_k": 0.632, "along_x_y_and_z_at_300_k_w_per_m_k": [0.66, 0.579, 0.658], "by_temperature_w_per_m_k": {"100 K": 0.395, "150 K": 0.498, "200 K": 0.559, "250 K": 0.601, "300 K": 0.632, "400 K": 0.675, "500 K": 0.703, "600 K": 0.721}, "notes_on_the_results": {"cautions": ["In this cell, some interpolated modes away from Γ are imaginary, and are left out."]}}, "dielectric_response": {"method": "Perturbation theory in r²SCAN+rVV10 by our DFT code, on a shifted 2×2×2 mesh, with the ions' part from the harmonic modes at Γ. One soft mode can dominate that part in a cell.", "known_error": "These weren't themselves checked against measurements. In 356 oxide cells both constants were a median 2% above those of a method in VASP, whose static constant erred by about 25% against measured oxides. That one was 1.6 to 1.8 times too high for five of nine films with much La or Zr, and only 0.4 to 0.6 of the four highest measured constants, those of Nb₂O₅, SrTa₂O₆, LaLuO₃ and a bismuth borate.", "electronic_dielectric_constant": 2.35, "static_dielectric_constant": 4.45, "mean_born_charges_e": {"Ge": 3.17, "O": -1.61, "Si": 3.26}}, "run_times": ["r²SCAN+rVV10 relaxation, perturbation theory with a field and Allen–Feldman sums in our DFT code (99 atoms): 657 s on 16 vCPUs (AMD EPYC)."]}